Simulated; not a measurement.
{"formula": "Co2SbTe2", "space_group": "P6_3/mmc", "property": "optical response and colour of a metal", "method": {"name": "r²SCAN+rVV10", "program": "dft", "known_error": "In our tests on 21 metals, its reflectance near 633 nm missed the measured one by 4 percentage points in the median, but by 19 to 28 in copper, TiN and AuAl₂, and in an earlier test by 38 in VN."}, "notes": ["The spectrum is that of independent particles, without local fields or spin–orbit coupling. The free electrons' damping isn't calculated, but taken as 0.1 eV. The transitions between bands are smeared by 0.1 eV, and their lifetimes, which would smooth peaks and dips, are left out.", "A reflectance is a flat surface's at normal incidence, and the colour is that of its mirror reflection in daylight. They and ε are means over polarisations. The film is free-standing and has that mean ε, and the sunlight is AM1.5G. The sphere is far smaller than the wavelength, and a value for a range is a mean over photon energy. The dip is the lowest clear local minimum from 390 to 750 nm, and its place is only rough.", "Local fields would change ε most for light polarised perpendicular to its layers.", "The lowest plasmon is taken as the first energy at which ε₁ rises through zero with an ε₂ under 2, or under 5 if that zero is sharp. The strongest peak of energy loss can lie far higher.", "The remaining notes are on the crystal's structure and ground state.", "r²SCAN puts the magnetic metals Cr, Fe and Co too low in energy beside many of their compounds, so this crystal's energy above the hull may be too high."], "values": {"unscreened_plasma_energy_of_free_electrons_eV": 3.93, "least_unscreened_plasma_energy_over_polarisations_eV": 2.24, "polarisation_of_plasmon_and_onset": "across c", "lowest_plasmon_eV": 6.69, "interband_onset_eV": null, "reflectance_percent": {"450 nm": 50, "550 nm": 44, "633 nm": 48, "650 nm": 50}, "permittivity_at_633_nm": {"ε1": -0.31, "ε2": 14}, "dip_in_reflectance": {"wavelength_nm": 540, "reflectance_percent": 44}, "interband_ε2": {"0.5 eV": 33, "0.75 eV": 44, "1 eV": 40, "1.25 eV": 26, "1.5 eV": 20, "2 eV": 14, "3 eV": 13, "5 eV": 8.8}, "plasmonic_quality_−ε1/ε2_at_633_nm": 0.02, "colour_CIELAB": {"L*": 73, "a*": 4, "b*": -3, "C*": 5}, "sunlight_absorbed_by_an_opaque_piece_percent": 45, "daylight_through_a_10_nm_film_percent": 31, "width_of_hyperbolic_range_eV": 0.0, "absorption_of_a_small_sphere_in_water_um2_per_um3": {"400 to 700 nm": 16, "700 to 1350 nm": 5.8}, "mean_interband_ε2_from_800_to_2500_nm": 33}, "structure": {"cell": {"a": 3.796, "c": 16.189}, "sites": [["Co", "4e", 0, 0, 0.1695], ["Sb", "2c", "1/3", "2/3", 0.25], ["Te", "4f", "1/3", "2/3", 0.5897]], "relaxed_in": "r²SCAN+rVV10", "starting_structure": "a calculated one, made by putting other elements into a structure from the Materials Project or the Crystallography Open Database and relaxing it with the learned potential PET-OMat"}, "ground_state": {"method": "r²SCAN+rVV10", "program": "dft", "energy_above_hull_meV_per_atom": 69, "magnetic_order": "none"}, "notes_on_the_results": {"notes": ["The free electrons' plasma energy is 3.93 eV (4.5 across c and 2.2 along c). The plasmon is given for light polarised across c, where the crystal conducts best. That polarisation's ε₁ first rises through zero at 2.27 eV, but with an ε₂ of 16 that is too damped to count as a plasmon. The lowest zero that is sharp, or has little loss, is the plasmon at 6.69 eV. By axis, the lowest plasmons are: 6.69 eV (a zero at 2.27 eV is too damped) across c and none under 8 eV (a zero at 0.51 eV is too damped) along c.", "Up to 8 eV, the mean ε₂ of the transitions between bands has a local peak of 44 at 0.8 eV. For light polarised across c, the ε₂ of the transitions between bands is already over 1 at 0.3 eV, the lowest energy that is looked at, so no onset is given. A clear window, in which it stays under 1 just above the plasmon, is looked for only where the plasmon lies under 5 eV.", "At 633 nm, by axis, ε is −1.7 + 16i across c and 2.4 + 11i along c. Depending on the polarisation, it reflects 52% across c and 40% along c, a contrast of 13 points by the unrounded values.", "Between 0.5 and 5 eV, a small sphere of it in water absorbs with its most prominent peak at 4.42 eV, where its cross-section for each volume is 61 μm² per μm³ and ε is −1.9 + 5.8i for the polarisation that absorbs most. The sphere's plasmon needs ε₁ near −3.5 and a small ε₂.", "From 3.07 eV to 4.59 eV, ε₁ is negative for one polarisation and positive for another, and that is the widest of several such stretches. But to count as hyperbolic it has to be larger in size than ε₂ in both, and no such range is 0.05 eV wide. Within that stretch it comes nearest at 4.03 eV, where ε is −3.1 + 9.3i across c and 4.2 + 13i along c."]}, "run_times": {"this_property": ["r²SCAN+rVV10 single point with independent-particle optics (10 atoms, 432 k-points, 163 bands, k·p interpolation between the k-points): 1.8 min on 4 vCPUs (AMD EPYC)."]}}